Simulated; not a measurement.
{"step": "CH2* → CH* + H*", "covered_by": "Al(CH3)*, 6 in the cell, or 5.9 a nm²", "face": "RhAl(110)", "about": "Part of a network of reactions for the thermal atomic layer deposition of RhAl on itself. The slab was cut from the crystal at rev-vdW-DF2's lattice (a = 2.990 Å), and is 6.4 Å thick, with its lowest 50% of atoms held and Al and Rh outermost. In rev-vdW-DF2 it had the lowest surface energy of 8 endings of 5 low-index faces that aren't polar, each in its smallest cell, at chemical potentials midway between those of the film's equilibria with its two neighbouring solids. In rev-vdW-DF2's tests of this slab with Cl, CO and an adatom, a finer k-mesh than the energies' moved an energy of adsorption by up to 0.04 eV (2.3%), a wider cell (where the site was the same) by 0.009 eV (0.5%), and more held layers by 0.06 eV (3.7%), where the percentages are of those energies' mean size.", "method": "Plane-wave PAW DFT in our DFT code. rev-vdW-DF2 made the structures and vibrations, from starts that learned potentials proposed, and r²SCAN+rVV10, optB88-vdW and RPBE are single points on those structures. optB88-vdW is close kin to rev-vdW-DF2, so their agreement shows little. RPBE has no dispersion, so it binds large fragments too weakly, to the slab and to each other. A star marks what is adsorbed. Energies are electronic, with no zero-point energy unless they say so. PET-MAD ran with D3 dispersion. The slab is Al32Rh32, with its lowest 32 atoms held, in a cell of 1.01 nm² by 25 Å, with a dipole correction. Its k-mesh is 2×2 shifted for structures and 3×3 for energies, which are extrapolated from a Gaussian smearing of 0.2 eV. Each energy had a search for lower electronic states. rev-vdW-DF2's also tested for a magnet, and the other methods have spin only where it found one. In a bond or a structure the slab's atoms are marked (s) and the layer's (l), and z is from the slab's highest atom under the layer alone. Atoms count as bonded within 1.22 times the sum of their covalent radii plus 0.1 Å, and hollows of different stacking aren't told apart. Wavenumbers are with the slab held still, so by the reduced mass the stretch of a bond to one of its atoms is too low, by up to about half where that atom is much the lighter. The layer is held still too, so the stretch of a heavy atom's bond to one of its light atoms can be several times too low. The layer's copies are spectators, and whatever the equation names is added to them. Every structure has that same count, which stay whole on the slab but are arranged anew, and its energy is taken against the layer alone, as its own search arranged it, which needn't be the lowest way. What is added can squeeze the spectators into the rest of a small cell, which can cost more than on a wide face at this coverage. Only a metal atom that is added, bare or in a complex, may bond to spectators, and not if one of its ligands is their like. Any other bond to one counts as another species, and so as another step. Whether such a layer would form, or last at a process's temperature, isn't tested here. Each reactant and product is at its lowest found, in a cell of its own with the whole layer.", "the_layer_alone_in_rev-vdW-DF2": {"copies_by_their_bonds": {"Al to 2 Al and 2 Rh": 6}}, "search": "The learned potential PET-MAD began 18 scans and 40 guesses with the bonds half made, tried tops in 112 further arrangements of the spectators, and refined the lowest. DFT tried 2 of its lowest paths, and a lower one may exist. Moves between sites, of the spectators too, are taken to be faster than the step.", "known_errors": ["Against 15 barriers of small molecules on Ru, Rh, Ir and NiAl, derived from measurements (three are those of functionals that match molecular beams, one of them RPBE), the mean absolute error was 0.41 eV (46% of the mean size) in rev-vdW-DF2, 0.50 (55%) in r²SCAN+rVV10, 0.35 (39%) in optB88-vdW and 0.16 (18%) in RPBE. On average rev-vdW-DF2 put the 7 from the gas 0.56 eV (77%) too low, the 5 splittings on the surface 0.29 eV (31%) too low and the 3 recombinations 0.28 eV (22%) too high. In rev-vdW-DF2, 29 differences between them of over 0.2 eV (0.87 on average) were 58% off, and 86% had the right sign. So rev-vdW-DF2 missed our pass mark (0.2 eV and 25%, with differences under 50% off and 85% right in sign). RPBE met it. Trends between faces are barely tested. No measured case had a halogen, a precursor or a large ligand, or was on Mo or a silicide.", "That check is of clean faces. Among spectators only two values were checked, water's binding among O on Ru and CO's barrier to burning among O on Rh (with 0.44 of a layer, against the measured 0.5), and the mean absolute error was 0.18 eV (20% of the mean size) in rev-vdW-DF2, 0.33 (37%) in r²SCAN+rVV10, 0.18 (21%) in optB88-vdW and 0.27 (30%) in RPBE. These are too few for a pass.", "A lower arrangement may exist. A fragment that is no step's reactant has seldom had such a start.", "Of 161 random states and tops on covered faces, a search twice as long from another seed found one lower by over 0.1 eV for 29 (18%), by 1.12 eV at most, and only a higher one for 25. It found one for 1 of the 2 that had none.", "In 14 random cases with no spin in the narrower cells, VASP's r²SCAN+rVV10 gave the saddles' heights over their two ends within 0.008 eV of this program's on average (1.0% of their mean size), and 0.04 eV at worst."], "outcome": "On the lowest proposed path DFT couldn't converge this step's saddle, so the barrier is only an estimate, which may be too high or too low. The top is no stationary point: DFT relaxed it with its reacting coordinates held where PET-MAD's path was highest, and with springs on any other bond within the adsorbate that was about to part. ", "top_above_the_reactants_eV": {"clean": {"rev-vdW-DF2": 0.64, "r²SCAN+rVV10": 0.7, "optB88-vdW": 0.65, "RPBE": 0.74}}, "top_above_the_products_eV": {"clean": {"rev-vdW-DF2": 0.65, "r²SCAN+rVV10": 0.8, "optB88-vdW": 0.68, "RPBE": 0.63}}, "reaction_energy_eV": {"covered": {"rev-vdW-DF2": 0.57, "r²SCAN+rVV10": 0.6, "optB88-vdW": 0.57, "RPBE": 0.64, "range": "0.07 eV, 12% of their mean size (0.03 eV without RPBE)", "signs": "agree"}, "clean": {"rev-vdW-DF2": -0.01, "r²SCAN+rVV10": -0.1, "optB88-vdW": -0.03, "RPBE": 0.1}}, "in_rev-vdW-DF2": {"apart": {"CH2*": "C to 1 Al and 2 Rh", "CH*": "C to 1 Al and 2 Rh", "H*": "H to 2 Rh"}, "at_the_top": {"bonds_to_the_slab_Å": {"C1–Rh(s)": [2.02, 2.02], "C1–Al(s)": [2.25], "H2–Al(s)": [1.65]}, "own_bonds_Å": {"C1–H3": 1.09}, "bader_charge_e": -1.27, "bader_charges_e": {"C1": -0.72, "H2": -0.6, "H3": 0.06}, "work_function_eV": {"the_layer_alone": 3.98, "with_it": 3.97}, "wavenumbers_cm-1": "66 345 430 493 561 811 889 1576 3040", "to_the_nearest_spectators_Å": ["C1–Al(l) 2.94", "C1–Al(l) 2.94", "H2–Al(l) 3.50"]}}, "doubts": ["Some of these results are doubtful; see the notes after them."], "notes_on_the_results": {"doubts": ["In rev-vdW-DF2 1 of 3 starts of CH* didn't stay as they were. The lowest of those bonded to a spectator, or changed or pushed off one, 0.25 eV below the given state, which may be short-lived.", "The top, with the layer, moves an atom of the slab by about 0.82 Å, so it doesn't simply lie on the face as that was cut."]}, "run_times": ["a search for a fragment's layers with the learned potential PET-MAD (124 atoms): 4,062 s on 16 vCPUs (AMD EPYC).", "anneals by molecular dynamics, and relaxations with a learned potential, and not DFT (94 atoms): 53 s on one shared H100.", "relaxations with a learned potential, and not DFT (94 atoms): 2 s on one shared H100.", "rev-vdW-DF2 relaxation of a slab in our DFT code, 5 runs (94 atoms): 95 to 203 s each on 16 vCPUs (AMD EPYC, Intel Xeon).", "rev-vdW-DF2 single point on a slab in our DFT code, with a search for lower electronic states, 3 runs (94 to 97 atoms): 23 to 251 s each on 16 vCPUs (AMD EPYC, Intel Xeon).", "a search for a fragment's poses with the learned potential PET-MAD (67 atoms): 91 s on 16 vCPUs (AMD EPYC).", "a search for a step's saddles with the learned potential PET-MAD, 2 runs (67 to 97 atoms): 206 to 1,180 s each on 16 vCPUs (AMD EPYC).", "a search for a fragment's poses among spectators with the learned potential PET-MAD (97 atoms): 478 s on 16 vCPUs (AMD EPYC).", "rev-vdW-DF2 search for a saddle and its ends in our DFT code, with the learned potential PET-MAD choosing the steps (97 atoms): 2,438 s on 16 vCPUs (Intel Xeon).", "r²SCAN+rVV10 single point on a slab in our DFT code, with a search for lower electronic states, 2 runs (94 to 97 atoms): 86 to 149 s each on 16 vCPUs (AMD EPYC).", "optB88-vdW single point on a slab in our DFT code, with a search for lower electronic states, 2 runs (94 to 97 atoms): 48 to 53 s each on 16 vCPUs (AMD EPYC).", "RPBE single point on a slab in our DFT code, with a search for lower electronic states, 2 runs (94 to 97 atoms): 37 to 44 s each on 16 vCPUs (AMD EPYC, Intel Xeon).", "rev-vdW-DF2 force constants of an adsorbate by finite differences in our DFT code (97 atoms): 195 s on 16 vCPUs (AMD EPYC)."]}